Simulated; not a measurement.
{"kind": "a ferroelectric domain wall's energy and its barrier to moving", "material": "ZnSe", "phase": "wurtzite (P6₃mc), whose non-polar parent has flat hexagonal layers. That phase is assumed, and needn't be the stable one, nor switch in practice", "condition": "on its own relaxed lattice", "wall": "180° wall on (11-20), the armchair inversion boundary", "method": "Plane-wave PAW DFT at 0 K, with no applied field and no zero-point energy, in our DFT code, whose builds are named with the runs below. The main method is r²SCAN+rVV10, on whose forces the structures were relaxed. The periodic cell has 60 sites and two walls, and is 30 Å long. Its first two vectors are the single domain's, and its third was free. The two domains were joined at a plane and relaxed, from 3 starts. The learned potential PET-MAD then relaxed 15 shaken or shifted copies of one wall, and DFT tried 2 of the other forms that it found. The step is a climbing elastic band of 7 images, on which one wall moves by 1.99 Å to its next like place, everywhere at once. PET-MAD relaxed 4 starting paths, and DFT 2 of them, with steps that the potential proposed. All that was done again in r²SCAN and PBEsol, each from its own relaxed crystal. The values in LDA and HSE06 are single points on the main method's structures, stretched to each one's own lattice, which tend to agree better than separate relaxations would. Our DFT code's energies are on a 3×3×1 k-mesh through Γ, where the relaxations had it shifted, at a cutoff of 450 eV (300 in HSE06). Its search for lower electronic states was on for each of those points, which were closed shells, without spin. A real wall moves far more easily, by small nuclei and with the help of heat.", "numerical_checks": "In a few early wurtzites and PbTiO₃, VASP's wall energies and barriers on the same structures lay within 3% of these. In 19 walls a search three times as wide changed no energy by over 0.1%, and lowered no barrier by over 3.4 mJ/m² (7%). In short cells of 17 wurtzites and PbTiO₃ the RPA's wall energies lay 3 to 14% over r²SCAN's, and its barriers within 9%. In AgI, CuI and CuBr its energies were 25 to 290% higher, and its barriers up to 41%. In nine fluorites its energies lay within 3%, but for the Pbca wall's, which were about 10 mJ/m² (35 to 71%) lower, and its barriers were up to 54% higher. In longer cells GaN's values moved by under 1%, and the energy and barrier of PbTiO₃'s 90° wall by 1.5 and 11%.", "series": ["Domain walls in ZnSe, on its own relaxed lattice, changing the wall", "The 180° wall on (11-20), the armchair inversion boundary, in bulk ZnSe that is strained across its polar axis, changing the biaxial strain", "The 180° wall on (11-20), the armchair inversion boundary, in crystals of the wurtzite family on their own lattices, changing the crystal"], "lab_check": "No measured barrier or binding energy was found, nor any directly measured wall energy, so those are unchecked. The main method met five of six marks on walls' structure and gap, which were set beforehand. At GaN's (10-10) wall one domain's Ga layers lie 7.5 pm along c from the other's N layers, against a measured 8 ± 1 (7% less), and the wall expands by 4.7 pm, against 0 ± 4, which is the miss (1.7% of the planes' spacing; Labat et al., doi:10.1021/acsnano.5b03857). That plane is lower than (11-20), as is seen. The gap there is unchanged within 0.4%, where luminescence suggests a fall of 0.55% (arXiv:1607.04036). That met its mark only barely, so small changes of a gap shouldn't be trusted. In GaN with 31% Sc, the steps between facing columns are 2% larger for the metals, and 15% smaller for N, than those imaged in a film that its authors modelled at that share (arXiv:2312.08645).", "wall_energy_mJ_per_m2": {"r²SCAN+rVV10": 177.2, "r²SCAN": 159.3, "PBEsol": 159.0, "LDA": 182.1, "HSE06": 145.4}, "barrier_to_one_step_mJ_per_m2": {"r²SCAN+rVV10": 125.2, "r²SCAN": 123.8, "PBEsol": 129.1, "LDA": 139.3, "HSE06": 120.3}, "agreement": "The methods agree on the sign of the wall's energy, and span 20% of the largest value. The methods agree on the sign of the barrier, and span 14% of the largest value.", "frame": "The wall lies in the xy plane, with the domain A above it and B below, and a step moves it upwards, so that B grows. From the non-polar parent, A's cations are shifted against its anions towards +x, and B's towards −x, and at a 90° wall both towards +z as well. A row is a line of atoms along x.", "in_r²SCAN+rVV10": {"single_domain": {"lattice_Å": {"a": 3.981, "c": 6.546}, "change_of_polarisation_as_the_wall_passes_by_Berry_phases_µC_per_cm2": 116.6}, "expansion_across_the_wall_pm": 10, "offset_of_A's_cation_lattice_from_B's_along_x_and_y_pm": [115, 0], "rows_across_the_wall": {"columns": "element, height above the wall (Å), shift along x (Å) from the middle of its three anions in the basal plane and the two along c", "rows": ["Zn -7.0 -0.825", "Zn -7.0 -0.825", "Zn -5.0 -0.829", "Zn -5.0 -0.829", "Zn -3.0 -0.825", "Zn -3.0 -0.825", "Zn -1.0 -0.725", "Zn -1.0 -0.725", "Zn 1.0 0.725", "Zn 1.0 0.725", "Zn 3.0 0.825", "Zn 3.0 0.825", "Zn 5.0 0.829", "Zn 5.0 0.829", "Zn 7.0 0.826", "Zn 7.0 0.826"]}, "bonds_and_charges": {"about": "An ion's neighbours are the counter-ions within 1.27 times the mean of its three shortest bonds.", "in_a_domain": {"Zn": {"ions_by_number_of_neighbours": {"4": 2}, "shortest_mean_longest_bond_Å": [2.442, 2.444, 2.447], "least_and_most_Bader_charge": [0.84, 0.84]}, "Se": {"least_and_most_Bader_charge": [-0.84, -0.84]}}, "within_2.9_Å_of_the_wall": {"Zn": {"ions_by_number_of_neighbours": {"4": 4}, "shortest_mean_longest_bond_Å": [2.413, 2.444, 2.473], "least_and_most_Bader_charge": [0.84, 0.84]}, "Se": {"least_and_most_Bader_charge": [-0.85, -0.85]}}, "the_same_at_the_top_of_the_step": {"Zn": {"ions_by_number_of_neighbours": {"3": 1, "4": 5}, "shortest_mean_longest_bond_Å": [2.387, 2.434, 2.505], "least_and_most_Bader_charge": [0.84, 0.85]}, "Se": {"least_and_most_Bader_charge": [-0.91, -0.83]}}}, "step": {"wall's_area_in_the_cell_Å2": 45.1, "images'_energies_meV": [0, 49, 234, 352, 222, 352, 230, 39, 0], "share_of_the_step's_dipole_by_formal_charges": [0.0, 0.04, 0.15, 0.3, 0.5, 0.7, 0.85, 0.97, 1.0], "furthest_move": "Zn, by 1.16 Å", "order": "The cell's 2 moving rows go one after another.", "field_that_would_tilt_every_image_below_the_start_to_first_order_MV_per_cm": 24.0}}, "in_r²SCAN": {"lattice_Å": {"a": 4.0, "c": 6.573}, "change_of_polarisation_as_the_wall_passes_by_Berry_phases_µC_per_cm2": 115.3}, "in_PBEsol": {"lattice_Å": {"a": 3.976, "c": 6.534}, "change_of_polarisation_as_the_wall_passes_by_Berry_phases_µC_per_cm2": 116.8}, "band_edges": {"about": "On the k-mesh, with the potentials lined up in the middles of the domains.", "r²SCAN+rVV10": {"gap_of_a_single_domain_eV": 1.935, "gap_of_the_cell_with_walls_eV": 1.977, "shifts_of_its_valence_and_conduction_edges_eV": [0.0, 0.04]}, "HSE06": {"gap_of_a_single_domain_eV": 2.378, "gap_of_the_cell_with_walls_eV": 2.425, "shifts_of_its_valence_and_conduction_edges_eV": [-0.01, 0.04]}}, "structure_in_r²SCAN+rVV10": {"about": "The atoms within 5.5 Å of the plane where the domains were joined, in Å.", "cell": [[6.546, 0.0, 0.0], [0.0, 6.896, 0.0], [0.0, 3.446, 30.056]], "atoms": ["Zn -0.668 2.194 -5.026", "Zn 2.605 4.475 -5.026", "Se 0.159 4.491 -5.017", "Se 3.433 2.177 -5.017", "Zn -0.665 5.653 -3.027", "Zn 2.608 1.015 -3.027", "Se 0.166 1.045 -3.038", "Se 3.440 5.624 -3.038", "Zn -0.674 2.237 -1.098", "Zn 2.599 4.431 -1.098", "Se 0.137 4.509 -1.038", "Se 3.410 2.159 -1.038", "Zn 0.489 5.684 1.109", "Zn 3.762 0.983 1.109", "Se -0.322 1.060 1.048", "Se 2.952 5.607 1.048", "Zn 0.481 2.204 3.037", "Zn 3.754 4.463 3.037", "Se -0.351 4.492 3.049", "Se 2.922 2.175 3.049", "Zn 0.483 5.640 5.038", "Zn 3.756 1.026 5.038", "Se -0.345 1.041 5.025", "Se 2.929 5.625 5.026"]}, "run_times": ["r²SCAN+rVV10 relaxation of the unit cell in our DFT code, with starts or steps proposed by the learned potential PET-MAD, and its Berry phases (4 atoms): 87 s on 8 vCPUs (Intel Xeon).", "r²SCAN+rVV10 relaxations and elastic bands of a clean wall in our DFT code, with starts or steps proposed by the learned potential PET-MAD (60 atoms): 777 s on 16 vCPUs (AMD EPYC).", "r²SCAN+rVV10 single points in our DFT code, with a search for lower electronic states (60 atoms): 96 s on 16 vCPUs (Intel Xeon).", "LDA relaxation of the unit cell in our DFT code, with starts or steps proposed by the learned potential PET-MAD, and its Berry phases (4 atoms): 85 s on 8 vCPUs (Intel Xeon).", "LDA single points in our DFT code, with a search for lower electronic states (60 atoms): 43 s on 16 vCPUs (AMD EPYC).", "HSE06 relaxation of the unit cell in our DFT code, with starts or steps proposed by the learned potential PET-MAD (4 atoms): 32 s on 8 vCPUs (AMD EPYC).", "HSE06 single points in our DFT code, with a search for lower electronic states (60 atoms): 721 s on 16 vCPUs (Intel Xeon).", "r²SCAN relaxation of the unit cell in our DFT code, with starts or steps proposed by the learned potential PET-MAD, and its Berry phases (4 atoms): 35 s on 8 vCPUs (AMD EPYC).", "r²SCAN relaxations and elastic bands of a clean wall in our DFT code, with starts or steps proposed by the learned potential PET-MAD (60 atoms): 1,167 s on 16 vCPUs (Intel Xeon).", "r²SCAN single points in our DFT code, with a search for lower electronic states (60 atoms): 76 s on 16 vCPUs (Intel Xeon).", "PBEsol relaxation of the unit cell in our DFT code, with starts or steps proposed by the learned potential PET-MAD, and its Berry phases (4 atoms): 63 s on 8 vCPUs (Intel Xeon).", "PBEsol relaxations and elastic bands of a clean wall in our DFT code, with starts or steps proposed by the learned potential PET-MAD (60 atoms): 614 s on 16 vCPUs (AMD EPYC).", "PBEsol single points in our DFT code, with a search for lower electronic states (60 atoms): 36 s on 16 vCPUs (AMD EPYC)."]}